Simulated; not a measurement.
{"formula": "V4WMn3", "space_group": "P4/mmm", "property": "magnetic ground state among collinear orders", "method": {"name": "r²SCAN", "program": "dft", "known_error": "On metals of V to Ni other than oxides and halides in our tests, it told rightly whether a magnet has a net moment or is an antiferromagnet in 82 of 96, made strong magnets' net moments 14% too large on average, and gave moments to 13 of 22 that have no magnetic order. Its competing phases and elements may have used any of our builds. Put on one zero, their energies agreed within 0.13 meV per atom in nine of ten, but about one magnetic run in fifty ended in another state."}, "notes": ["The moments are spins alone, and a site's is that within a sphere whose radius is about 0.4 of its atom's shortest bond.", "A label such as V1 counts that element's sites, in the structure's order.", "The values with spin–orbit coupling rest on a further run, with no atom moved and the spins started along c. All the others leave it out.", "Plain r²SCAN's moments in the antiferromagnetic metals that we tested were about right where the measured ones are large, but 1 to 2 μB too high where those are about 2 μB or less. Plain r²SCAN also gives moments, small or large, to many metals that have no magnetic order.", "r²SCAN's large moments on V made several metals' volumes over 5% too large in our tests."], "caution": "Some of these results are doubtful; see the notes after them.", "values": {"magnetic_order": "antiferromagnetic", "kind_of_order_is_decided_in_this_method": true, "net_moment_μB_per_formula_unit": 0.0, "site_moments_μB": {"V1": [1.25, -1.25], "V2": [2.0, -2.0], "Mn1": [2.74, -2.74], "Mn2": [2.68, -2.68]}, "with_spin_orbit": {"sizes_of_spin_moments_μB": {"V": {"from": 1.26, "to": 2.0}, "Mn": 2.7}}, "without_it_on_the_same_k_points": {"sizes_of_spin_moments_μB": {"V": {"from": 1.26, "to": 2.0}, "Mn": 2.71}}, "list_of_orders": [{"order": "the ground state's order (spins opposed in all of the Mn2–V2 pairs at 2.58 Å, none of the Mn1–Mn2 pairs at 2.93 Å and all of the V1–V1 pairs at 3.08 Å)", "energy_meV_per_magnetic_atom": -17.1}, {"order": "Mn opposed to V (spins opposed in all of the Mn2–V2 pairs at 2.58 Å, none of the Mn1–Mn2 pairs at 2.93 Å and none of the V1–V1 pairs at 3.08 Å)", "energy_meV_per_magnetic_atom": 0}, {"order": "spins opposed in all of the Mn2–V2 pairs at 2.58 Å, half of the Mn1–Mn2 pairs at 2.93 Å and all of the V1–V1 pairs at 3.08 Å (1.1 to 1.9 μB on only 3/4 of the V)", "energy_meV_per_magnetic_atom": 87}]}, "structure": {"cell": {"a": 3.01, "c": 11.98}, "sites": [["V", "2g", 0, 0, 0.1286], ["V", "2g", 0, 0, 0.3761], ["W", "1c", 0.5, 0.5, 0], ["Mn", "1d", 0.5, 0.5, 0.5], ["Mn", "2h", 0.5, 0.5, 0.2552]], "relaxed_in": "r²SCAN", "starting_structure": "a calculated one from the Alexandria database"}, "ground_state": {"method": "r²SCAN", "program": "dft", "energy_above_hull_meV_per_atom": 23}, "notes_on_the_results": {"notes": ["By their coarse meshes of k-points, the list's energies can be several meV off.", "Spins are opposed in all of the Mn2–V2 pairs at 2.57 Å and in all of the Mn1–V2 pairs at 2.60 Å. The spins form alternating (001) layers, 1.4 to 3.1 Å apart.", "This is the lowest state found from 63 collinear starts. The list's distances and energies, per V or Mn atom, are from rougher runs with fewer k-points, on the structure relaxed from parallel spins. With the two compared states relaxed and with the full k-points, this state lies 17.6 meV per V or Mn atom below the state that parallel spins led to. Some spins of a parallel start turned over by themselves, so there is no relaxed parallel state to compare with. The list leaves out the state without moments, which lies at +185."]}}